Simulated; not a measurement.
{"formula": "BaC2O4", "space_group": "P-1", "property": "band gap", "method": {"name": "HSE06, without phonons or spin–orbit coupling, but for the values that name the coupling", "program": "dft", "known_error": "In our tests on crystals other than halides to which it gave 4 to 6 eV, HSE06 missed 14 measured band gaps by 0.4 eV on average, nearly always too narrow, and 28 edges of absorption by as much, either way."}, "notes": ["HSE06's band edges were sought on its k-mesh, at points where the ground state's bands lie at or near their edges, and where its own levels pointed to a narrower gap. So a place that symmetry doesn't fix is usually taken from those bands, and is only rough.", "Coordinates of k are in the reciprocal axes of the conventional cell."], "structure": {"cell": {"a": 4.551, "b": 5.12, "c": 8.813, "alpha": 79.38, "beta": 87.11, "gamma": 84.91}, "sites": [["Ba", "2i", 0.1458, 0.5073, 0.2532], ["C", "2i", 0.3659, 0.9994, 0.5601], ["C", "2i", 0.3703, 0.1009, 0.0174], ["O", "2i", 0.2025, 0.2124, 0.552], ["O", "2i", 0.2084, 0.0333, 0.1349], ["O", "2i", 0.3376, 0.7867, 0.6538], ["O", "2i", 0.3426, 0.3215, 0.9267]], "relaxed_in": "r²SCAN", "starting_structure": "a calculated one from the Materials Project"}, "values": {"band_gap_eV": 4.88, "gap_type": "indirect", "valence_top_at": "near k = (0.46, 0.22, −0.34)", "conduction_bottom_at": "zone-boundary point k = (0, 0.5, 0)", "least_direct_gap_eV": 5.05, "least_direct_gap_at": "zone-boundary point k = (0, 0.5, 0)", "band_gap_with_spin_orbit_eV": 4.87}, "ground_state": {"method": "r²SCAN", "program": "dft", "energy_above_hull_meV_per_atom": 77, "band_gap_eV": 3.58, "magnetic_order": "none"}, "notes_on_the_results": {"notes": ["The gap with spin–orbit coupling is HSE06's, less the 0.01 eV that the coupling takes from the gap in r²SCAN on this structure.", "The remaining notes are on the crystal's structure and ground state.", "The crystal's relaxation began in space group P-1 with 28 atoms in the primitive cell, and ended within 0.03 Å of a smaller cell in that group."]}, "run_times": {"this_property": ["HSE06 single point with band energies (14 atoms, 32 k-points, bands at 6 k-points): 8 s on 16 vCPUs (AMD EPYC).", "r²SCAN+SOC single point with band energies (14 atoms, 60 k-points, with a search for the band edges over many further k-points): 25 s on 16 vCPUs (Intel Xeon).", "Together these used 8.8 vCPU-minutes.", "Of these, the runs added for a study of the band edges with spin–orbit coupling (methods run: r²SCAN+SOC) used 6.7 vCPU-minutes.", "A calculation may also rest on runs that weren't added for it."]}}